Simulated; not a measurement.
{"formula": "Ti3Nb2Sn", "space_group": "Cmmm", "property": "relaxed structure and formation energy", "method": {"name": "r²SCAN", "program": "dft", "known_error": "On alloys and other crystals with few anions or none in our tests, it missed measured formation enthalpies by 0.05 eV per atom and volumes by 1.5% on average. Its competing phases and elements may have used any of our builds. Put on one zero, their energies agreed within 0.13 meV per atom in nine of ten, but about one magnetic run in fifty ended in another state."}, "notes": ["The values with spin–orbit coupling rest on a further run, with no atom moved. All the others leave it out.", "The hull is built from a list of measured and predicted phases of these elements, in the same method. Most of those were relaxed by a learned potential and then loosely by DFT, which in a few left the potential's cell as it was.", "In our tests the cohesive energies of 22 transition metals missed by 0.4 eV per atom on average, and a compound carries its elements' errors in proportion.", "The states at the Fermi level are averaged over about 0.1 eV.", "A label such as Ti1 counts that element's sites, in the structure's order.", "The formation energy is relative to ω-Ti (lower in r²SCAN than its usual form), bcc Nb and grey Sn.", "Our list of phases has no other structure of this formula, so none was compared.", "r²SCAN puts grey tin, the reference for Sn, about 0.1 eV per atom too far below white tin, the metal (against the real difference in Mehl et al., arXiv:2010.07168). So a metal's formation energy can be about 0.1 eV too high for each Sn atom, as our fit to measured intermetallics also finds, with a wide scatter. That changes its energy above the hull only where elemental Sn is a competing phase."], "values": {"formation_energy_eV_per_atom": -0.199, "energy_above_hull_meV_per_atom": 40, "cohesive_energy_eV_per_atom": 5.23, "band_gap_eV": 0.0, "states_at_fermi_level_per_eV_per_atom": 1.06, "unenhanced_sommerfeld_coefficient_mJ_per_K2_per_mol_of_atoms": 2.5, "density_g_per_cm3": 6.96, "volume_Å3_per_atom": 17.81, "magnetic_order": "none", "formation_energy_with_spin_orbit_eV_per_atom": -0.199, "band_gap_with_spin_orbit_eV": 0.0, "states_at_fermi_level_with_spin_orbit_per_eV_per_atom": 1.06, "dimensions_of_bonding": 3, "is_polar": false, "nearest_neighbours_Å": {"Ti–Nb": 2.75, "Ti–Sn": 2.88}, "neighbours": {"Ti1": "4 Nb at 2.76 Å, 4 Sn at 2.88 Å and 6 Ti (4 at 3.34 and 2 at 3.44 Å)", "Ti2": "6 Nb (2 at 2.75 and 4 at 2.89 Å), 2 Sn at 2.96 Å and 6 Ti (2 at 2.99, 2 at 3.34 and 2 at 3.44 Å)", "Nb": "8 Ti (2 at 2.75, 2 at 2.76 and 4 at 2.89 Å), 2 Sn at 3.17 Å and 4 Nb (2 at 3.33 and 2 at 3.44 Å)", "Sn": "8 Ti (4 at 2.88 and 4 at 2.96 Å), 4 Nb at 3.17 Å and 2 Sn at 3.44 Å"}, "lowest_mixture_of_other_formulas": [{"formula": "Ti2NbSn", "space_group": "Cmcm", "share_of_atoms": 0.667, "formation_energy_eV_per_atom": -0.358, "structure_is_from": "OQMD"}, {"formula": "Nb", "share_of_atoms": 0.167}, {"formula": "Ti", "share_of_atoms": 0.167}], "energy_above_that_mixture_meV_per_atom": 40}, "structure": {"cell": {"a": 4.629, "b": 13.439, "c": 3.435}, "sites": [["Ti", "2a", 0, 0, 0], ["Ti", "4i", 0, 0.3207, 0], ["Nb", "4j", 0, 0.1611, 0.5], ["Sn", "2c", 0.5, 0, 0.5]], "relaxed_in": "r²SCAN", "before_relaxation": {"source": "a calculated one from the Alexandria database", "space_group": "Cmmm", "cell": {"a": 4.638, "b": 13.523, "c": 3.429}, "sites": [["Ti", "2a", 0, 0, 0], ["Ti", "4i", 0, 0.321, 0], ["Nb", "4j", 0, 0.1618, 0.5], ["Sn", "2c", 0.5, 0, 0.5]]}}, "notes_on_the_results": {"notes": ["DFT reaches this structure both by itself and after a learned potential has taken the relaxation's first steps. No distortion of lower symmetry was looked for, except any that an order of spins or orbitals brings, so the crystal may be unstable against one.", "No lower state came from starting with parallel or opposed spins. The first, coarse run had moments, which died in the relaxation."]}, "run_times": {"relaxation_and_ground_state": ["The learned potential PET-MAD, first guess at the structure, which DFT may not use (6 atoms): 12 s on 4 vCPUs (Intel Xeon).", "r²SCAN single point, 16 runs: from 8 s (6 atoms, 336 k-points, light settings) to 28 s (12 atoms, 160 k-points, spin-polarised, light settings) on 4 vCPUs (AMD EPYC), summing to 4.4 min.", "r²SCAN single point, 2 runs (12 atoms, spin-polarised, light settings): 14 s (192 k-points) and 14 s (168 k-points) on 16 vCPUs (AMD EPYC).", "r²SCAN relaxation, 2 runs (6 atoms, 336 k-points, spin-polarised): 20 s (8 steps) and 20 s (7 steps) on 16 vCPUs (AMD EPYC).", "r²SCAN relaxation (6 atoms, 128 k-points, 4 steps): 11 s on 4 vCPUs (AMD EPYC).", "r²SCAN single point with band energies (6 atoms, 384 k-points, bands at 358 k-points): 10 s on 16 vCPUs (AMD EPYC).", "r²SCAN single point with density of states (6 atoms, 243 k-points, 1,944-point k-mesh for the density of states): 15 s on 4 vCPUs (AMD EPYC).", "r²SCAN+SOC single point with density of states (6 atoms, 243 k-points, 1,944-point k-mesh for the density of states): 20 s on 16 vCPUs (AMD EPYC).", "Together these used 46 vCPU-minutes."]}}